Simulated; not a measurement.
{"formula": "Er2ZnS4", "space_group": "Pnma", "property": "elastic stiffness", "method": {"name": "r²SCAN, from the stresses under strains of about 1% with the atoms relaxed, at 0 K", "program": "our DFT code", "known_error": "In our tests of r²SCAN on semiconductors and insulators without moments, the bulk modulus was typically 6% from the measured one (167 crystals), and the shear modulus 4%, mostly too high (57)."}, "notes": ["The constants are the independent ones, in Voigt's notation, with x along a and y in the plane of a and b.", "The first three moduli are a polycrystal's, as Hill's means of Reuss's and Voigt's bounds, and they give the sound speeds and the Debye temperature. The hydrostatic bulk modulus is a single crystal's, in the limit of zero pressure. The minimum conductivity is Cahill's estimate of what vibrations alone would carry in the same solid fully disordered, at high temperature, and isn't the crystal's.", "An elastically stable crystal can still have unstable vibrations.", "With 4f held in the core, any softening from those electrons' order or their response to a strain is left out. In our tests on 19 such crystals of trivalent lanthanides, eight of them elements, the bulk modulus was typically 4% from the measured one.", "The remaining notes are on the crystal's structure and ground state.", "Er is calculated as trivalent, with its 4f electrons held in the core, so their moment and levels are left out. Its PAW file is pslibrary's, regenerated with an added f projector that was set by agreement with VASP.", "The gap in r²SCAN is usually too narrow, but the 4f levels that are left out, above all Pr's and Tb's, can really lie inside a wide gap, and make the real one narrower still."], "caution": "The crystal's structure or ground state is in some doubt; see the notes after the results.", "structure": {"cell": {"a": 13.372, "b": 7.791, "c": 6.27}, "sites": [["Er", "4a", 0, 0, 0], ["Er", "4c", 0.2343, 0.25, 0.4956], ["Zn", "4c", 0.4083, 0.25, 0.9117], ["S", "4c", 0.0701, 0.25, 0.7434], ["S", "4c", 0.4098, 0.25, 0.2751], ["S", "8d", 0.1681, 0.5132, 0.2443]], "relaxed_in": "r²SCAN", "starting_structure": "a calculated one from the Materials Project"}, "values": {"bulk_modulus_GPa": 73.9, "shear_modulus_GPa": 32.2, "young_modulus_GPa": 84.2, "poisson_ratio": 0.31, "elastically_stable": true, "elastic_constants_GPa": {"C11": 107, "C12": 52.3, "C13": 53.3, "C22": 115, "C23": 52.9, "C33": 129, "C44": 33.5, "C55": 33.0, "C66": 30.7}, "density_g_per_cm3": 5.37, "hydrostatic_bulk_modulus_GPa": 73.7, "bulk_modulus_bounds_GPa": [73.7, 74.2], "shear_modulus_bounds_GPa": [32.1, 32.2], "universal_anisotropy_index": 0.03, "bulk_over_shear_modulus": 2.3, "young_moduli_along_x_y_z_GPa": [74.9, 82.4, 94.0], "linear_compressibilities_along_x_y_z_per_TPa": [5.26, 4.6, 3.7], "longitudinal_sound_speed_km_per_s": 4.66, "transverse_sound_speed_km_per_s": 2.45, "mean_sound_speed_km_per_s": 2.74, "debye_temperature_K": 285, "minimum_lattice_thermal_conductivity_W_per_m_K": 0.65}, "ground_state": {"method": "r²SCAN", "program": "our DFT code", "energy_above_hull_meV_per_atom": 13, "magnetic_order_without_4f_moments": "none"}, "notes_on_the_results": {"notes": ["The remaining notes are on the crystal's structure and ground state.", "Learned potentials relaxed some other structures of this formula and put them higher, and DFT didn't calculate them, so one may still be lower."]}, "run_times": {"this_property": ["Our DFT code, r²SCAN relaxation in a fixed cell for the elastic constants, 7 runs (28 atoms, 36 k-points): from 18 s (2 steps) to 38 s (4 steps) on 16 vCPUs (AMD EPYC), summing to 3.3 min."]}}